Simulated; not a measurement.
{"formula": "MgSb2Se4", "space_group": "Cmc2_1", "property": "Mössbauer parameters", "of": {"nucleus": "121Sb"}, "method": {"name": "r²SCAN+rVV10", "program": "dft", "known_error": "In our tests its isomer shifts missed 16 measured ones by 0.5 mm/s on average, and its quadrupole couplings missed 83 measured ones of various elements, three of them Sb's, by 10% in the median."}, "notes": ["The parameters are for atoms at rest. Velocities are for the γ ray of 37.13 keV. The coupling is eQVzz, for the ground level's tabulated quadrupole moment Q of −543 mb (Stone, IAEA, INDC(NDS)-0833, 2021). A site's number counts its element's sites in the structure's order.", "The isomer shift is against InSb, from the density at the nucleus by a straight line that is fitted to the measured shifts of 16 sites. In our tests that line put InSb itself at +0.47 mm/s, and not at zero. How well it ranks similar crystals hasn't been tested.", "Spin–orbit coupling is left out, which can move the gradients at and beside Sb. In our tests it moved some heavy elements' by next to nothing, and Bi's in Bi₂Se₃ by over half.", "The remaining notes are on the crystal's structure and ground state.", "The gap in r²SCAN+rVV10 is typically 20 to 30% too narrow, by our tests."], "values": {"sites": {"Sb1": {"isomer_shift_mm_per_s": -6.36, "quadrupole_coupling_mm_per_s": 6.48, "Vzz_1e21_V_per_m2": -14.8, "asymmetry": 0.02, "Vzz_axis": "at 30° to its shortest bond (to Se)"}, "Sb2": {"isomer_shift_mm_per_s": -5.86, "quadrupole_coupling_mm_per_s": 7.63, "Vzz_1e21_V_per_m2": -17.4, "asymmetry": 0.08, "Vzz_axis": "at 31° to its shortest bond (to Se)"}}, "mean_isomer_shift_mm_per_s": -6.11}, "structure": {"cell": {"a": 3.965, "b": 13.313, "c": 14.28}, "sites": [["Mg", "4a", 0, 0.1221, 0], ["Sb", "4a", 0, 0.1754, 0.377], ["Sb", "4a", 0, 0.4173, 0.1305], ["Se", "4a", 0, 0.0476, 0.1749], ["Se", "4a", 0, 0.1968, 0.8242], ["Se", "4a", 0, 0.2452, 0.5477], ["Se", "4a", 0, 0.4857, 0.9593]], "relaxed_in": "r²SCAN+rVV10", "starting_structure": "a calculated one, made by putting other elements into a structure from the Materials Project or the Crystallography Open Database and relaxing it with the learned potential PET-OMat"}, "ground_state": {"method": "r²SCAN+rVV10", "program": "dft", "energy_above_hull_meV_per_atom": 0, "magnetic_order": "none"}, "notes_on_the_results": {"notes": ["By Löwdin's projections, Sb1's valence shell holds 1.90 s and 2.48 p electrons, of which the p orbital along the axis of Vzz holds 0.91 electrons, and the two across it 0.78 each on average; Sb2's valence shell holds 1.88 s and 2.48 p electrons, of which the p orbital along the axis of Vzz holds 0.93 electrons, and the two across it 0.78 each on average. These counts move charge from anions to cations, so they compare only between sites with like neighbours, and to about 0.03 electron. In our tests an imbalance of under 0.2 electron followed the gradient poorly. In a few test crystals an s electron was worth about −19 mm/s of shift, and a p electron +1."]}, "run_times": {"this_property": ["r²SCAN+rVV10 single point with electric field gradients (14 atoms, 180 k-points): 28 s on 16 vCPUs (Intel Xeon).", "r²SCAN+rVV10 single point (14 atoms, 180 k-points): 28 s on 16 vCPUs (AMD EPYC).", "Together these used 15 vCPU-minutes."]}}